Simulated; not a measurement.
{"formula": "CsScGeCl6", "space_group": "P312", "property": "spin–orbit splittings at the band edges", "method": {"name": "r²SCAN with spin–orbit coupling", "program": "dft", "known_error": "In our tests on 11 semiconductors with no atom heavier than tellurium, r²SCAN's split-off energies were typically 5% under the measured ones (in Carrier and Wei, arXiv:cond-mat/0403409), while its gaps are usually too narrow, and its spin splittings have had only one test against measurement (Sakano et al., arXiv:1205.3005)."}, "notes": ["The bands, and so the gap, were made self-consistent with spin–orbit coupling, with no atom moved.", "Coordinates of k are in the reciprocal axes of the conventional cell.", "The remaining notes are on the crystal's structure and ground state.", "The gap of a halide in r²SCAN+rVV10 is typically 25 to 35% too narrow, by our tests."], "values": {"r²SCAN_gap_without_the_coupling_eV": 3.43, "r²SCAN_gap_with_the_coupling_eV": 3.41, "valence_top_at": "H", "conduction_bottom_at": "near k = (0.33, 0.33, 0.17)", "valence_spin_splitting_meV": 19, "conduction_spin_splitting_meV": 8}, "structure": {"cell": {"a": 6.695, "c": 7.641}, "sites": [["Cs", "1a", 0, 0, 0], ["Sc", "1d", "1/3", "2/3", 0.5], ["Ge", "1f", "2/3", "1/3", 0.5], ["Cl", "6l", 0.0175, 0.3779, 0.3103]], "relaxed_in": "r²SCAN+rVV10", "starting_structure": "a calculated one from the Alexandria database"}, "ground_state": {"method": "r²SCAN+rVV10", "program": "dft", "energy_above_hull_meV_per_atom": 55, "magnetic_order": "none"}, "notes_on_the_results": {"notes": ["Without the coupling, neither edge is a threefold level that lies clear of the other bands, so no split-off energy is given.", "Spins at the valence edge: the band's two branches lie 19 meV apart, with their spins along [0 0 1]. The edge is a valley away from the k-points at which time reversal makes them meet, so it has no linear coefficient. Of such points the band comes nearest to the edge at L, 26 meV lower, near which its branches part by 2αk, with α of 0.05 eV Å roughly along [0 1 0], under 0.05 along [2 1 0], and next to nothing at right angles to both.", "Spins at the conduction edge: the band's two branches lie 7.6 meV apart. The edge is a valley away from the k-points at which time reversal makes them meet, so it has no linear coefficient. Of such points the band comes nearest to the edge at M, 20 meV higher, near which its branches part by 2αk, with α of 0.05 eV Å along [2 1 0], under 0.05 along [0 1 0], and next to nothing at right angles to both."]}, "run_times": {"this_property": ["r²SCAN single point, 2 runs (9 atoms): 7 s (48 k-points) and 10 s (150 k-points) on 4 vCPUs (Intel Xeon).", "r²SCAN single point with band energies, 2 runs (9 atoms, 48 k-points): 9 s (bands at 21 k-points) and 13 s (bands at 35 k-points) on 4 vCPUs (Intel Xeon).", "r²SCAN+SOC single point with band energies (9 atoms, 48 k-points, with a search for the band edges over many further k-points): 21 s on 16 vCPUs (AMD EPYC).", "Together these used 8.2 vCPU-minutes."]}}